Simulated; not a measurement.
{"guest": "Al", "face": "CsCl-type RuSi(110)", "about": "Al in place of Si, from the face inwards. That bears on whether it gathers at the face of a growing film of RuSi, or is buried in it. The face was cut from the crystal with a = 2.93 Å, with Ru and Si outermost.", "method": "Plane-wave PAW DFT in VASP 6.6.1, with its usual datasets at 450 eV. rev-vdW-DF2 made the structures, from the proposals of the learned potential PET-MAD. RPBE, BEEF-vdW and r²SCAN+rVV10 are single points on those, with all lengths scaled to each one's own lattice. The face is an ideal one, in a small cell with no other defect, and energies are electronic unless they say otherwise. The slab is Ru36Si36, 10.4 Å thick with its lowest 24 atoms held, in a cell of 0.73 nm² by 23.9 Å. Its k-mesh is 3×3 for structures and 4×4 shifted for energies, which are extrapolated from a Gaussian smearing of 0.2 eV, and have a dipole correction. The slab's runs have no spin, and each state was tested for a magnet from one start in rev-vdW-DF2. Against rev-vdW-DF2's, lengths are +0.6% in RPBE, +0.3% in BEEF-vdW, -0.6% in r²SCAN+rVV10. The guest is counted from solid Al, and the atom that it replaces from solid Si, which needn't be in equilibrium with this compound.", "search": "One Si atom was replaced in each of 3 of its planes. At each site, PET-MAD relaxed 32 starts up to 1.5 Å off the site, and DFT the lowest one or two that stayed within 2.4 Å of it and left the other atoms on theirs. Any structure in which whole planes of the film had slid was set aside, even if lower, since these values are for the unfaulted film. The guest may be lower between the atoms, on top of the face, or where a neighbour has filled the site, none of which is sought here, and nor is any barrier.", "known_errors": ["Our check against measurements, mostly quoted ones, had only lone atoms in pure metals, with no halogen and only two on a lattice site. It added the interstitials' zero-point energies. For the deepest H's energy against the enthalpy of solution in the bulk, in 14 cases (H), rev-vdW-DF2 was off by a mean 0.11 eV (24% of their mean size), and by 21% in the changes between them, which met our mark. The first figure is 42% in RPBE, 52% in BEEF-vdW and 23% in r²SCAN+rVV10. For the face's state against the deepest, beside the enthalpy of segregation, in 15 cases (C, S, Si and H), rev-vdW-DF2 was off by a mean 0.29 eV (23% of their mean size), and by 56% in the changes between them, which missed our mark. The first figure is 25% in RPBE, 25% in BEEF-vdW and 30% in r²SCAN+rVV10. Those on a lattice site were off by 0.70 eV (50%) and 0.75 eV (79%), against measurements that we had marked beforehand as weak.", "In random samples, the differences between a case's states and tops moved by a mean 0.01 eV (1% of their mean size) and at most 0.10 eV, in 174 cases, with two more k-points each way in rev-vdW-DF2. Lone atoms' formation energies then moved by a mean 0.01 eV (1% of their mean size) and at most 0.14 eV, in 171 cases. The Bader charges' grid wasn't tested.", "Our DFT code, a second code with its own datasets, differed on the energies between states and tops by a mean 0.02 eV (1% of their mean size) and at most 0.14 eV, in 122 cases, and in r²SCAN+rVV10 by a mean 0.02 eV (1% of their mean size) and at most 0.15 eV, in 122 cases. It didn't repeat the formation energies.", "On lattice sites, a larger slab moved those differences in rev-vdW-DF2 by a mean 0.11 eV (13% of their mean size) and at most 0.53 eV, in 18 cases, and the formation energies by a mean 0.09 eV (5% of their mean size) and at most 0.59 eV, in 20 cases.", "Between the atoms, a larger slab moved those differences in rev-vdW-DF2 by a mean 0.08 eV (4% of their mean size) and at most 0.37 eV, in 9 cases, and the formation energies by a mean 0.05 eV (4% of their mean size) and at most 0.20 eV, in 9 cases.", "With three times the starts, on the same potential, 1 of 119 states and 1 of 15 tops were new or over 0.05 eV lower."], "sites": [{"site_under_the_outermost_atoms_Å": 0.0, "the_guest_lies": "in the site", "formation_energy_eV": {"rev-vdW-DF2": -0.32, "RPBE": -0.28, "BEEF-vdW": -0.31, "r²SCAN+rVV10": -0.34, "range": "0.06 eV, 19% of their mean size", "signs": "agree"}, "energy_over_that_at_4.2_Å_eV": {"rev-vdW-DF2": 0.15, "RPBE": 0.17, "BEEF-vdW": 0.17, "r²SCAN+rVV10": 0.25, "range": "0.10 eV, 54% of their mean size", "signs": "agree"}, "in_rev-vdW-DF2": {"move_off_the_site_Å": 0.14, "height_over_the_clean_face's_outermost_atoms_Å": 0.14, "nearest_neighbours_Å": {"Ru": [2.62, 2.62, 2.63, 2.63, 2.78, 2.78], "Si": [2.86, 2.86, 3.03, 3.03]}, "bader_charge_e": 1.5, "largest_move_of_a_film_atom_Å": 0.08, "it_and_its_neighbours_Å": "Al 0.00 0.00 0.14; Ru -1.51 -2.12 -0.18; Ru 1.51 2.12 -0.18; Ru 2.52 -0.69 -0.17; Ru -2.52 0.69 -0.17; Ru 0.49 -1.39 -2.22; Ru -0.50 1.39 -2.22; Si 0.96 -2.69 0.00; Si -0.96 2.69 0.00; Si 1.94 0.69 -2.07; Si -1.94 -0.68 -2.07"}}, {"site_under_the_outermost_atoms_Å": 2.1, "the_guest_lies": "in the site", "formation_energy_eV": {"rev-vdW-DF2": -0.33, "RPBE": -0.33, "BEEF-vdW": -0.38, "r²SCAN+rVV10": -0.46, "range": "0.13 eV, 35% of their mean size", "signs": "agree"}, "energy_over_that_at_4.2_Å_eV": {"rev-vdW-DF2": 0.13, "RPBE": 0.11, "BEEF-vdW": 0.11, "r²SCAN+rVV10": 0.13, "range": "0.02 eV, 17% of their mean size", "signs": "agree"}, "in_rev-vdW-DF2": {"move_off_the_site_Å": 0.02, "height_over_the_clean_face's_outermost_atoms_Å": -2.12, "nearest_neighbours_Å": {"Ru": [2.49, 2.49, 2.58, 2.58, 2.58, 2.58, 2.61, 2.61], "Si": [2.9, 2.9, 2.91, 2.91, 2.91, 2.91]}, "bader_charge_e": 2.05, "largest_move_of_a_film_atom_Å": 0.06, "it_and_its_neighbours_Å": "Al 0.00 0.00 -2.12; Ru 0.50 -1.41 -0.13; Ru -0.50 1.41 -0.13; Ru 1.49 2.10 -2.21; Ru -1.49 -2.10 -2.21; Ru -2.48 0.70 -2.21; Ru 2.48 -0.70 -2.21; Ru 0.49 -1.40 -4.27; Ru -0.49 1.40 -4.27; Si -0.97 2.73 -2.10; Si 0.97 -2.73 -2.10; Si 1.93 0.68 -0.05; Si -1.93 -0.68 -0.05; Si -1.93 -0.68 -4.19; Si 1.93 0.68 -4.19"}}, {"site_under_the_outermost_atoms_Å": 4.2, "the_guest_lies": "in the site", "formation_energy_eV": {"rev-vdW-DF2": -0.47, "RPBE": -0.44, "BEEF-vdW": -0.49, "r²SCAN+rVV10": -0.59, "range": "0.15 eV, 30% of their mean size", "signs": "agree"}, "in_rev-vdW-DF2": {"move_off_the_site_Å": 0.01, "height_over_the_clean_face's_outermost_atoms_Å": -4.22, "nearest_neighbours_Å": {"Ru": [2.54, 2.54, 2.57, 2.57, 2.57, 2.57, 2.58, 2.59], "Si": [2.9, 2.9, 2.9, 2.9, 2.93, 2.93]}, "bader_charge_e": 2.03, "largest_move_of_a_film_atom_Å": 0.05, "it_and_its_neighbours_Å": "Al 0.00 0.00 -4.22; Ru -0.50 1.41 -2.17; Ru 0.49 -1.41 -2.17; Ru 2.47 -0.70 -4.24; Ru -2.47 0.70 -4.24; Ru -1.49 -2.10 -4.24; Ru 1.49 2.10 -4.24; Ru 0.49 -1.40 -6.34; Ru -0.49 1.40 -6.34; Si 0.97 -2.73 -4.22; Si -0.97 2.73 -4.22; Si 1.94 0.68 -6.27; Si -1.94 -0.68 -6.27; Si 1.93 0.68 -2.13; Si -1.93 -0.68 -2.13"}}], "run_times": ["rev-vdW-DF2 single points on a crystal at several volumes in VASP, 3 runs (1 to 2 atoms): 364 to 395 s each on 16 vCPUs (AMD EPYC).", "RPBE single points on a crystal at several volumes in VASP, 3 runs (1 to 2 atoms): 19 to 31 s each on 16 vCPUs (AMD EPYC).", "BEEF-vdW single points on a crystal at several volumes in VASP, 3 runs (1 to 2 atoms): 347 to 431 s each on 16 vCPUs (AMD EPYC).", "r²SCAN+rVV10 single points on a crystal at several volumes in VASP, 3 runs (1 to 2 atoms): 89 to 367 s each on 16 vCPUs (AMD EPYC).", "a search with the learned potential PET-MAD, 4 runs (72 atoms): 47 to 73 s each on 16 vCPUs (AMD EPYC).", "rev-vdW-DF2 relaxation of a slab in VASP, with the learned potential PET-MAD choosing the steps, 5 runs (72 atoms): 801 to 1,193 s each on 16 vCPUs (AMD EPYC, Intel Xeon).", "rev-vdW-DF2 single point on a slab in VASP, with Bader's charges by critic2, 4 runs (72 atoms): 657 to 899 s each on 16 vCPUs (AMD EPYC).", "RPBE, BEEF-vdW and r²SCAN+rVV10 single points on a slab in VASP, 4 runs (72 atoms): 1,902 to 5,621 s each on 16 vCPUs (AMD EPYC, Intel Xeon).", "rev-vdW-DF2 test for spin in VASP, 4 runs (72 atoms): 1,865 to 4,299 s each on 16 vCPUs (AMD EPYC, Intel Xeon)."]}